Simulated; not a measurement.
{"formula": "La2Ni2Ga", "space_group": "P4/mbm", "property": "orbital make-up of the electronic states", "method": {"name": "r²SCAN, with Löwdin's projections of the states", "program": "our DFT code", "known_error": "In our tests on 61 crystals, our DFT code and VASP agreed within 0.05 eV on a centre and 1 point on a share nine times in ten, but another choice of orbitals often changes a share by 10 to 60% of itself, and typically moves a centre by 0.1 eV, or by 0.3 for an early metal's d and 0.7 for a metal's p."}, "notes": ["Our DFT code projects the states on free atoms' orbitals, made orthogonal by Löwdin's method, and our own script averages over energy, so counts and shares are approximate.", "A shell's centre is the mean energy of the middle 80% of its filled states, over all its element's atoms, and its marks are the means around their 10% and 90% points. Its count includes its share of the bonds, so a formally empty shell has one too.", "Energies are from the Fermi level, and states are counted down to −12 eV, or −17 for La 5d, Ga 4s and Ga 4p. A shell may have gaps between its marks, so its centre is a mean and needn't be a level. Weight in a distant band can pull a mark far out, and the centre too.", "Densities of states are of both spins, and are converged to about 5%, except beside narrow peaks and in dips. Those at the Fermi level are averaged over about 0.1 eV, so beside a steep edge they take in its tail.", "The rest of the states lies in shells that aren't named, such as most elements' outer s, or in no orbital, as between the atoms. Most metals' empty p shells aren't projected on, so their neighbours' counts and shares take in part of that weight.", "The d shell of La is wide enough to take in part of the neighbours' states, so its weight in the filled states and at the Fermi level can be too high.", "The f shell of La is empty in the free atom, so its count is mixed in from other states, and its weight in the filled states and at the Fermi level depends much on the projection."], "caution": "The crystal's structure or ground state is in some doubt; see the notes after the results.", "values": {"filled_shells": {"La 5d": {"electrons_per_atom": 2.4, "centre_eV": -2.2, "lower_mark_eV": -5.0, "upper_mark_eV": -0.4}, "La 4f": {"electrons_per_atom": 0.2, "centre_eV": -1.43, "lower_mark_eV": -2.8, "upper_mark_eV": -0.2}, "Ni 3d": {"electrons_per_atom": 8.9, "centre_eV": -1.79, "lower_mark_eV": -2.5, "upper_mark_eV": -1.0}, "Ga 4s": {"electrons_per_atom": 1.3, "centre_eV": -6.08, "lower_mark_eV": -6.7, "upper_mark_eV": -3.4}, "Ga 4p": {"electrons_per_atom": 2.1, "centre_eV": -1.86, "lower_mark_eV": -5.1, "upper_mark_eV": -0.3}}, "states_at_the_fermi_level_per_eV_per_atom": 0.69, "mean_states_per_eV_per_atom_in_ranges_from_the_fermi_level": {"−1.5 to 0 eV": 1.23, "−0.3 to 0 eV": 0.73, "0 to 0.3 eV": 0.64, "0 to 1.5 eV": 0.7}, "shares_at_the_fermi_level_percent": {"La 5d": 37, "Ni 3d": 23, "Ga 4p": 20, "La 4f": 6, "Ga 4s": 1, "the rest": 13}, "states_at_the_fermi_level_per_eV_per_atom_of_its_element": {"La 5d": 0.63, "La 4f": 0.1, "Ni 3d": 0.4, "Ga 4s": 0.039, "Ga 4p": 0.67}}, "structure": {"cell": {"a": 7.378, "c": 3.886}, "sites": [["La", "4g", 0.1848, 0.6848, 0], ["Ni", "4h", 0.3822, 0.8822, 0.5], ["Ga", "2b", 0, 0, 0.5]], "relaxed_in": "r²SCAN", "starting_structure": "a calculated one from the Alexandria database"}, "ground_state": {"method": "r²SCAN", "program": "our DFT code", "energy_above_hull_meV_per_atom": 64, "magnetic_order": "none"}, "notes_on_the_results": {"notes": ["Within 1.5 eV of the Fermi level the density of states, per eV and atom and averaged over about 0.1 eV, is highest (2.96) at −1.35 eV. It stays above half of that from −1.53 to −1.18 eV, which reaches beyond those 1.5 eV. Within 1.5 eV of the Fermi level it is lowest (0.58) at −0.40 eV.", "The remaining notes are on the crystal's structure and ground state.", "Another structure of this formula, one from Alexandria in space group C2/c, lies 51 meV per atom below the crystal."]}, "run_times": {"this_property": ["Our DFT code, r²SCAN single point with density of states (10 atoms, 225 k-points, 1,377-point k-mesh for the density of states): 21 s on 16 vCPUs (Intel Xeon)."]}}